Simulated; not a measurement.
{"material": "amorphous SiO₂/largely crystalline HfO₂ with an oxide layer of Be, at 3.6×10¹⁴ cations/cm²", "family": "thinner and thicker dipole layers between amorphous silica and largely crystalline hafnia", "design": {"dopant": "Be", "codopant": null, "share": 50, "cations": 4}, "added_cations_1e14_per_cm2": {"Be": 3.63}, "method": "Learned potentials made this structure. NEP89 quenched the two films, and PET-MAD relaxed them, and then, with every mass set to 25 u, melted the middle of the stack at 5000 K, held it at 3200 K for 4.5 ps, cooled it to 1400 K in 9 ps and then to 100 K, and relaxed it. r²SCAN at 500 eV (PAW, Γ point, dipole correction) then relaxed it for up to 12 steps, towards 0.12 eV/Å. Atoms tagged 0 stayed where the potentials put them, and those tagged 2 moved as one body. The undoped stacks' and crystalline oxides' values were calculated beforehand in the DFT code, with the same PAW files. A threshold shift is the vacuum step of a blank, which is the same stack with a layer of HfO₂, less this stack's. The blank's layer has as many cations as this one. What HSE06 adds to the blank is taken from a blank with eight. No cell was tested for whether bonds still join the silica to the hafnia.", "check_against_measurements": "At this dose the method failed its check. With La, Al and Y, mean shifts from the blank were 0.165 V off, where predicting no shift gives 0.166, though the three came out in the measured order. From the stack with no layer, which wasn't the check's zero, they were 0.05 V off. The measured values were interpolated or scaled from other doses, and the other elements and quantities are unchecked at this one. No measured shift was compared for Be.", "limits": "There is no silicon channel, gate metal or fixed charge, and the layer was put at the interface by hand. The potentials have no explicit long-range electrostatics. PET-MAD's energies favour large dipoles more than r²SCAN's do, so it probably exaggerates differences between layers. The slab's free faces can set its gap. The melt's height is fixed by an assumed volume for each oxide, which the added thickness mostly repeats.", "note": "This is one small glass. Its step scatters from glass to glass by 0.6 to 1.2 V, depending on the layer, so only the mean of many is a prediction. A state's shares are as the DFT code divides it among the atoms, and another division would give other shares.", "zero_of_the_shifts": "The blank only adds HfO₂ to HfO₂, which should shift nothing, yet its vacuum step lies 0.21 ± 0.05 V from that of the stack with no layer, for an unknown cause. So the zero of these shifts is unsure by about that much, and those from the blank were mostly more negative than the measured ones.", "threshold_shift_of_all_cells_V": {"mean": 0.007, "standard_error": 0.064, "cells": 128, "mean_from_the_stack_with_no_layer": 0.22}, "r2SCAN": {"vacuum_step_hafnia_less_silica_eV": -1.141, "slab_gap_eV": 3.965, "highest_filled_state_shares": {"O": 0.95, "Si": 0.0, "Hf": 0.04, "Be": 0.01}, "lowest_empty_state_shares": {"O": 0.38, "Si": 0.0, "Hf": 0.61, "Be": 0.0}, "threshold_shift_V": -0.85, "largest_force_left_eV_per_angstrom": 0.083, "dopants": {"Be": {"effective_coordination_number": 3.19, "oxygen_bond_angstrom": 1.571, "share_of_its_oxygens_on_Si": 0.08, "share_of_its_oxygens_on_Hf": 1.0}}, "Si_O_Si_bridges": 45, "oxygens_on_one_Si": 6, "O_O_bonds": 0}, "structure_from_the_learned_potentials": {"cell_angstrom": [10.5, 10.5, 27.0], "elements": "O O O Si O Si O Si O O O Si Si O Si O Si O O Si O O O Si Si O O O Si Si O Si O Si O Si O Si O Si O O Si O Si O O O O Si O O O O O O O O O O Si O Si O Si O O O O O Si O Hf Hf O Hf O O O O O O Hf O Hf Hf O Hf O Hf O O O O O Hf Hf Hf O O Hf O Hf O O O O Hf Hf O O O Hf O O O Hf O O Hf O O O Hf O O O O O O Hf O Hf O O O Hf O O Hf O O Hf O O Be O Be O Be Be O", "tags": "11101001101000111110100100000011100101010110010010110101001111001000111022211212212212111122111211121212112121212212112221222121211121221212122111111111", "positions_angstrom": [[2.527, 5.776, 9.881], [3.949, 2.015, 11.892], [4.301, 0.472, 9.741], [3.048, 6.274, 8.466], [5.867, 6.116, 9.945], [3.704, 4.766, 6.001], [3.866, 1.414, 7.512], [4.432, 0.474, 11.349], [9.488, 0.593, 12.051], [5.513, 8.206, 5.387], [6.568, 5.199, 12.226], [8.765, 9.824, 6.319], [5.03, 0.634, 8.328], [2.208, 0.648, 5.563], [2.15, 8.91, 11.486], [8.792, 5.835, 13.351], [5.672, 7.392, 9.006], [8.24, 8.928, 11.594], [8.542, 1.721, 9.865], [8.962, 6.721, 6.51], [3.326, 4.626, 12.008], [8.94, 5.704, 7.79], [10.147, 10.12, 5.475], [2.288, 5.862, 11.473], [7.987, 1.631, 8.306], [7.657, 6.452, 5.54], [0.04, 3.918, 8.947], [5.44, 9.821, 7.437], [5.764, 9.775, 5.83], [8.961, 4.293, 8.587], [4.028, 0.287, 17.145], [6.613, 9.098, 11.399], [0.972, 1.323, 9.17], [3.611, 1.467, 5.911], [2.461, 5.691, 5.398], [6.506, 4.837, 10.657], [8.666, 0.412, 7.509], [9.189, 1.999, 11.336], [1.766, 6.825, 7.645], [0.897, 10.193, 9.113], [6.324, 6.992, 7.584], [7.929, 4.469, 9.886], [3.817, 3.434, 10.978], [6.371, 1.542, 8.379], [6.106, 6.777, 5.978], [6.014, 0.146, 11.555], [8.414, 3.063, 7.657], [5.112, 5.533, 5.575], [2.011, 9.33, 9.92], [1.471, 6.856, 6.036], [6.274, 8.647, 9.844], [9.997, 9.725, 9.801], [4.819, 0.511, 5.235], [0.797, 5.518, 11.875], [8.879, 8.308, 6.915], [5.319, 3.688, 10.429], [3.632, 4.993, 7.622], [3.628, 3.132, 5.589], [2.667, 7.408, 11.855], [0.202, 2.749, 11.204], [9.7, 9.624, 11.406], [5.78, 8.307, 12.498], [1.202, 9.896, 5.981], [1.726, 8.403, 5.502], [7.213, 5.702, 13.662], [1.096, 9.805, 7.586], [4.09, 7.516, 8.665], [7.354, 10.024, 5.502], [6.46, 6.847, 14.529], [2.568, 3.166, 9.958], [0.984, 2.832, 9.759], [10.402, 6.494, 5.769], [4.095, 9.3, 21.331], [9.352, 9.295, 21.343], [5.242, 0.547, 21.765], [2.698, 9.192, 17.41], [9.46, 4.077, 17.538], [0.315, 2.295, 19.947], [0.604, 9.053, 12.073], [5.567, 5.799, 19.946], [5.238, 4.05, 21.76], [4.079, 7.659, 17.522], [4.091, 5.796, 21.331], [8.098, 2.295, 19.76], [3.005, 2.488, 14.046], [1.433, 0.547, 20.229], [6.766, 7.413, 18.208], [0.639, 3.794, 16.048], [1.658, 0.528, 18.161], [5.37, 8.631, 14.45], [0.318, 9.297, 19.948], [8.093, 5.798, 19.76], [1.899, 3.972, 18.108], [5.851, 0.021, 14.468], [6.252, 9.054, 16.461], [1.427, 7.546, 20.225], [10.077, 4.337, 12.964], [3.034, 2.084, 17.707], [0.011, 1.913, 16.691], [2.801, 0.552, 21.704], [8.38, 5.727, 17.758], [10.495, 7.541, 21.758], [5.562, 4.035, 16.2], [5.237, 7.547, 21.762], [3.377, 9.899, 11.963], [7.008, 0.589, 18.006], [8.056, 0.547, 21.722], [2.648, 5.924, 17.524], [4.092, 2.296, 21.333], [9.464, 10.486, 17.483], [2.84, 5.793, 19.742], [7.5, 2.246, 16.028], [1.429, 4.045, 20.226], [2.846, 9.308, 19.744], [8.561, 3.06, 12.345], [5.573, 9.3, 19.952], [5.753, 0.874, 16.243], [4.86, 2.54, 14.903], [2.798, 4.048, 21.7], [9.349, 2.292, 21.343], [0.312, 5.794, 19.943], [9.029, 7.468, 17.069], [8.052, 7.548, 21.717], [6.683, 4.048, 20.242], [10.494, 4.044, 21.761], [6.787, 4.512, 17.81], [2.845, 2.295, 19.742], [1.295, 3.666, 13.938], [2.798, 7.549, 21.694], [6.994, 4.401, 14.702], [8.044, 9.086, 17.619], [4.944, 2.583, 17.435], [9.347, 5.793, 21.342], [1.594, 7.615, 18.142], [8.051, 4.046, 21.716], [8.101, 9.305, 19.761], [8.737, 1.98, 17.621], [10.499, 0.544, 21.764], [4.114, 5.242, 16.354], [6.687, 0.548, 20.246], [3.484, 8.882, 15.109], [5.572, 2.297, 19.953], [6.682, 7.548, 20.243], [9.485, 3.726, 14.848], [1.332, 9.852, 16.047], [5.548, 7.949, 17.402], [2.436, 0.718, 14.035], [8.049, 3.294, 14.977], [2.414, 2.709, 15.958], [2.345, 9.955, 14.871], [0.464, 0.382, 16.933], [1.247, 5.664, 16.196]]}, "structure_after_r2SCAN": {"cell_angstrom": [10.5, 10.5, 27.0], "elements": "O O O Si O Si O Si O O O Si Si O Si O Si O O Si O O O Si Si O O O Si Si O Si O Si O Si O Si O Si O O Si O Si O O O O Si O O O O O O O O O O Si O Si O Si O O O O O Si O Hf Hf O Hf O O O O O O Hf O Hf Hf O Hf O Hf O O O O O Hf Hf Hf O O Hf O Hf O O O O Hf Hf O O O Hf O O O Hf O O Hf O O O Hf O O O O O O Hf O Hf O O O Hf O O Hf O O Hf O O Be O Be O Be Be O", "tags": "11101001101000111110100100000011100101010110010010110101001111001000111022211212212212111122111211121212112121212212112221222121211121221212122111111111", "positions_angstrom": [[2.486, 5.742, 9.857], [3.974, 1.887, 11.905], [4.345, 0.437, 9.746], [3.048, 6.274, 8.466], [5.821, 6.007, 9.935], [3.704, 4.766, 6.001], [3.866, 1.414, 7.512], [4.489, 0.354, 11.343], [9.511, 0.484, 12.022], [5.513, 8.206, 5.387], [6.611, 4.986, 12.209], [8.765, 9.824, 6.319], [5.03, 0.634, 8.328], [2.208, 0.648, 5.563], [2.172, 8.822, 11.453], [8.869, 5.511, 13.421], [5.669, 7.317, 9.02], [8.283, 8.796, 11.592], [8.528, 1.665, 9.862], [8.962, 6.721, 6.51], [3.434, 4.596, 11.958], [8.94, 5.704, 7.79], [10.147, 10.12, 5.475], [2.328, 5.763, 11.467], [7.987, 1.631, 8.306], [7.657, 6.452, 5.54], [0.04, 3.918, 8.947], [5.44, 9.821, 7.437], [5.764, 9.775, 5.83], [8.961, 4.293, 8.587], [4.136, -0.257, 17.143], [6.653, 8.941, 11.418], [0.948, 1.299, 9.156], [3.611, 1.467, 5.911], [2.461, 5.691, 5.398], [6.488, 4.723, 10.631], [8.666, 0.412, 7.509], [9.18, 1.89, 11.328], [1.766, 6.825, 7.645], [0.896, 10.166, 9.113], [6.324, 6.992, 7.584], [7.926, 4.424, 9.871], [3.838, 3.332, 11.003], [6.371, 1.542, 8.379], [6.106, 6.777, 5.978], [6.048, -0.014, 11.598], [8.414, 3.063, 7.657], [5.112, 5.533, 5.575], [2.021, 9.307, 9.905], [1.471, 6.856, 6.036], [6.309, 8.546, 9.854], [10.001, 9.663, 9.781], [4.819, 0.511, 5.235], [0.888, 5.316, 11.96], [8.879, 8.308, 6.915], [5.328, 3.549, 10.4], [3.632, 4.993, 7.622], [3.628, 3.132, 5.589], [2.663, 7.32, 11.836], [0.18, 2.668, 11.191], [9.723, 9.516, 11.383], [5.858, 8.052, 12.467], [1.202, 9.896, 5.981], [1.726, 8.403, 5.502], [7.29, 5.318, 13.67], [1.096, 9.805, 7.586], [4.09, 7.516, 8.665], [7.354, 10.024, 5.502], [6.515, 6.44, 14.531], [2.555, 3.097, 10.012], [0.972, 2.804, 9.754], [10.402, 6.494, 5.769], [4.23, 8.728, 21.311], [9.487, 8.723, 21.323], [5.377, -0.026, 21.745], [2.792, 8.645, 17.354], [9.583, 3.525, 17.572], [0.451, 1.722, 19.926], [0.627, 8.949, 12.039], [5.703, 5.226, 19.926], [5.373, 3.477, 21.74], [4.2, 7.122, 17.447], [4.226, 5.224, 21.31], [8.233, 1.723, 19.74], [3.065, 1.999, 14.073], [1.568, -0.026, 20.208], [6.874, 6.852, 18.175], [0.738, 3.274, 16.067], [1.756, -0.02, 18.132], [5.45, 8.2, 14.434], [0.454, 8.724, 19.928], [8.228, 5.226, 19.739], [2.015, 3.419, 18.094], [6.0, -0.442, 14.488], [6.36, 8.546, 16.463], [1.563, 6.973, 20.204], [10.2, 4.065, 13.022], [3.15, 1.534, 17.696], [0.088, 1.371, 16.634], [2.937, -0.021, 21.684], [8.49, 5.177, 17.739], [10.63, 6.969, 21.738], [5.674, 3.5, 16.158], [5.373, 6.975, 21.741], [3.45, 9.752, 11.897], [7.134, 0.063, 17.991], [8.191, -0.025, 21.701], [2.777, 5.378, 17.509], [4.228, 1.724, 21.313], [9.562, 9.946, 17.462], [2.976, 5.221, 19.721], [7.607, 1.791, 15.992], [1.564, 3.472, 20.206], [2.982, 8.735, 19.723], [8.579, 2.904, 12.391], [5.708, 8.727, 19.931], [5.873, 0.353, 16.279], [4.934, 2.039, 14.882], [2.933, 3.476, 21.679], [9.485, 1.72, 21.323], [0.448, 5.222, 19.923], [9.176, 6.926, 17.105], [8.188, 6.975, 21.696], [6.818, 3.475, 20.222], [10.63, 3.471, 21.74], [6.906, 3.955, 17.782], [2.98, 1.722, 19.722], [1.409, 3.224, 13.919], [2.934, 6.976, 21.673], [7.075, 3.972, 14.658], [8.17, 8.534, 17.595], [5.052, 2.046, 17.408], [9.482, 5.221, 21.322], [1.728, 7.063, 18.12], [8.187, 3.474, 21.696], [8.237, 8.732, 19.74], [8.837, 1.453, 17.588], [10.634, -0.028, 21.743], [4.23, 4.694, 16.321], [6.822, -0.024, 20.225], [3.562, 8.423, 15.075], [5.707, 1.725, 19.932], [6.818, 6.976, 20.223], [9.582, 3.346, 14.872], [1.405, 9.327, 16.018], [5.671, 7.407, 17.355], [2.484, 0.236, 14.015], [8.15, 2.866, 14.941], [2.487, 2.164, 15.968], [2.407, 9.466, 14.848], [0.551, -0.15, 16.909], [1.379, 5.133, 16.185]]}, "run_times": ["melt and quench of 2 cells with the learned potential PET-MAD, 64 runs (152 atoms): 2,042 to 4,110 s each on 4 vCPUs (AMD EPYC, Intel Xeon).", "r²SCAN relaxation, 128 runs (152 atoms): 95 to 919 s each on 16 vCPUs (AMD EPYC, Intel Xeon).", "HSE06 single point, 4 runs (152 atoms): 384 to 696 s each on 16 vCPUs (AMD EPYC, Intel Xeon)."]}